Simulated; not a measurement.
{"formula": "Ce2BeS4", "space_group": "P2_1/m", "property": "magnetic ground state among collinear orders", "method": {"name": "r²SCAN", "program": "dft", "known_error": "On compounds of Ce, Yb and the actinides in our tests, it told rightly whether a magnet has a net moment or is an antiferromagnet in 29 of 41, and gave moments to 30 of 43 that have no magnetic order. Its competing phases and elements may have used any of our builds. Put on one zero, their energies agreed within 0.13 meV per atom in nine of ten, but about one magnetic run in fifty ended in another state."}, "notes": ["The moments are spins alone, and a site's is that within a sphere whose radius is about 0.4 of its atom's shortest bond.", "A label such as Ce1 counts that element's sites, in the structure's order.", "r²SCAN leaves the 4f electron of trivalent Ce at the Fermi level, which can make an insulator a metal. A partly filled 4f shell has several states in r²SCAN, and a calculation can end in one that is up to 0.1 eV per atom above the lowest.", "Beside the open 4f shell of trivalent Ce, Eu or Yb, the gap in r²SCAN usually opens at the 4f levels, and was 4 to 8 times too narrow in our tests on five oxides.", "The moment on Ce is the spin alone, without the orbital moment, which opposes the spin and is usually larger."], "caution": "Some of these results are doubtful; see the notes after them.", "structure": {"cell": {"a": 6.304, "b": 6.376, "c": 7.914, "beta": 108.41}, "sites": [["Ce", "2e", 0.2226, 0.25, 0.0523], ["Ce", "2e", 0.2656, 0.25, 0.5684], ["Be", "2e", 0.7716, 0.25, 0.1994], ["S", "2e", 0.5751, 0.25, 0.3739], ["S", "2e", 0.5938, 0.25, 0.9211], ["S", "4f", 0.0057, -0.0008, 0.7403]], "relaxed_in": "r²SCAN", "starting_structure": "a calculated one from the Alexandria database"}, "values": {"magnetic_order": "antiferromagnetic", "kind_of_order_is_decided_in_this_method": true, "net_moment_μB_per_formula_unit": 0.0, "site_moments_μB": {"Ce1": [0.98, -0.98], "Ce2": [0.99, -0.99]}, "list_of_orders": [{"order": "the ground state's order (spins opposed in none of the Ce1–Ce2 pairs at 3.92 Å, none at 4.00 Å, half of the Ce1–Ce1 pairs at 4.15 Å, half of the Ce1–Ce2 pairs at 5.81 Å, half at 5.90 Å, none at 6.03 Å and all of the Ce1–Ce1 pairs at 6.39 Å)", "energy_meV_per_magnetic_atom": -12.6}, {"order": "spins opposed in all of the Ce1–Ce2 pairs at 3.92 Å, all at 4.00 Å, half of the Ce1–Ce1 pairs at 4.15 Å, half of the Ce1–Ce2 pairs at 5.81 Å, half at 5.90 Å, all at 6.03 Å and all of the Ce1–Ce1 pairs at 6.39 Å", "energy_meV_per_magnetic_atom": -10.6}, {"order": "spins opposed in none of the Ce1–Ce2 pairs at 3.92 Å, none at 4.00 Å, half of the Ce1–Ce1 pairs at 4.15 Å, half of the Ce1–Ce2 pairs at 5.81 Å, half at 5.90 Å, all at 6.03 Å and all of the Ce1–Ce1 pairs at 6.39 Å", "energy_meV_per_magnetic_atom": -10.1}, {"order": "parallel spins", "energy_meV_per_magnetic_atom": 0}]}, "ground_state": {"method": "r²SCAN", "program": "dft", "energy_above_hull_meV_per_atom": 55}, "notes_on_the_results": {"notes": ["By their coarse meshes of k-points, the list's energies can be several meV off.", "Spins are parallel out to 4.01 Å, and opposed in half of the Ce1–Ce1 pairs at 4.15 Å and in half of the Ce2–Ce2 pairs at 4.50 Å. The spins form (010) layers 3.2 Å apart, two up and two down. The pairs that S bridges at over 140° are Ce–S–Ce at 5.85 Å (173°) and 5.87 Å (174°), half opposed; and Ce–S–Ce at 6.38 Å (142 to 146°), all opposed.", "This is the lowest state found from 27 collinear starts. The list's distances and energies, per Ce, are from rougher runs with fewer k-points, on the structure relaxed from parallel spins. With the two compared states relaxed and with the full k-points, this state lies 5.8 meV per Ce below parallel spins. The list leaves out further states, from −10.1 up.", "In its magnetic order, a distortion strains the crystal by up to 0.2% and shifts atoms by up to 0.02 Å, which is averaged out in the structure that is given. Before that averaging, Ce1 has 8 S (6 at 2.80 to 2.97 and 2 at 3.33 to 3.42 Å); Ce2 has 8 S at 2.84 to 3.36 Å."]}}